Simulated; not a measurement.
{"formula": "Cr4InAlC2", "space_group": "P-6m2", "property": "relaxed structure and formation energy", "method": {"name": "r²SCAN", "program": "dft", "known_error": "On magnetic metals in our tests, it missed measured formation enthalpies by 0.08 eV per atom and volumes by 2% on average. Its competing phases and elements may have used any of our builds. Put on one zero, their energies agreed within 0.13 meV per atom in nine of ten, but about one magnetic run in fifty ended in another state."}, "notes": ["A learned potential took the relaxation's first steps, and DFT finished it. No distortion of lower symmetry was looked for, except any that an order of spins or orbitals brings, so the crystal may be unstable against one.", "The hull is built from a list of measured and predicted phases of these elements, in the same method. Most of those were relaxed by a learned potential and then loosely by DFT, which in a few left the potential's cell as it was.", "In our tests the cohesive energies of 22 transition metals missed by 0.4 eV per atom on average, and a compound carries its elements' errors in proportion.", "The states at the Fermi level are averaged over about 0.1 eV.", "A label such as Cr1 counts that element's sites, in the structure's order.", "Our list of phases has no other structure of this formula, so none was compared.", "r²SCAN puts the magnetic metals Cr, Fe and Co too low in energy beside many of their compounds, so one that has been made can seem unstable, most of all where that element is among its competing phases. In our tests, the formation energies of CoSb, Co₂P, Zr₂Co, HfCo₂, FeGe, FeSi and Cr₃Si lay about 0.1 to 0.2 eV per atom above measured ones, but those of Pt's alloys with Cr or Fe (CrPt₃, FePt, FePt₃ and Fe₃Pt) lay about as far below.", "r²SCAN can give a metal moments that are too large, or that the real one lacks, and can choose the wrong order."], "structure": {"cell": {"a": 3.004, "c": 12.96}, "sites": [["Cr", "2g", 0, 0, 0.3365], ["Cr", "2h", "1/3", "2/3", 0.1793], ["In", "1a", 0, 0, 0], ["Al", "1d", "1/3", "2/3", 0.5], ["C", "2i", "2/3", "1/3", 0.2571]], "relaxed_in": "r²SCAN", "before_relaxation": {"source": "a calculated one from the Open Quantum Materials Database", "space_group": "P-6m2", "cell": {"a": 2.908, "c": 12.943}, "sites": [["Cr", "2g", 0, 0, 0.3396], ["Cr", "2h", "1/3", "2/3", 0.1792], ["In", "1a", 0, 0, 0], ["Al", "1d", "1/3", "2/3", 0.5], ["C", "2i", "2/3", "1/3", 0.2585]]}}, "values": {"formation_energy_eV_per_atom": -0.04, "energy_above_hull_meV_per_atom": 30, "cohesive_energy_eV_per_atom": 4.44, "band_gap_eV": 0.0, "states_at_fermi_level_per_eV_per_atom": 0.41, "unenhanced_sommerfeld_coefficient_mJ_per_K2_per_mol_of_atoms": 0.96, "density_g_per_cm3": 6.13, "volume_Å3_per_atom": 12.66, "magnetic_order": "ferrimagnetic", "kind_of_order_is_decided_in_this_method": true, "net_moment_μB_per_formula_unit": 0.49, "dimensions_of_bonding": 3, "is_polar": false, "nearest_neighbours_Å": {"Cr–C": 2.01, "Cr–Al": 2.74, "Cr–In": 2.9}, "neighbours": {"Cr1": "3 C at 2.02 Å, 9 Cr (3 at 2.68 and 6 at 3.00 Å) and 3 Al at 2.74 Å", "Cr2": "3 C at 2.01 Å, 9 Cr (3 at 2.68 and 6 at 3.00 Å) and 3 In at 2.90 Å", "In": "6 Cr at 2.90 Å and 6 In at 3.00 Å [anticuboctahedron]", "Al": "6 Cr at 2.74 Å and 6 Al at 3.00 Å [anticuboctahedron]", "C": "6 Cr (3 at 2.01 and 3 at 2.02 Å) [CCr₆ octahedron, angles 83 to 97°]"}, "lowest_mixture_of_other_formulas": [{"formula": "Cr4Al", "space_group": "I4/m", "share_of_atoms": 0.625, "formation_energy_eV_per_atom": -0.113, "structure_is_from": "Alexandria"}, {"formula": "C", "share_of_atoms": 0.25}, {"formula": "In", "share_of_atoms": 0.125}], "energy_above_that_mixture_meV_per_atom": 30}, "notes_on_the_results": {"notes": ["Through its 3 C, each Cr shares edges with 3 Cr, and corners with 9 Cr (Cr–C–Cr 96 to 179°). That count leaves out In and Al.", "The formation energy is relative to antiferromagnetic bcc Cr, tetragonal In, fcc Al and graphite."]}, "run_times": {"relaxation_and_ground_state": ["The learned potential PET-OMat, first guess at the structure, which DFT may not use (8 atoms): 10 s on 4 vCPUs (Intel Xeon).", "r²SCAN single point, 20 runs (8 atoms): from 4 s (507 k-points, light settings) to 35 s (1,156 k-points, spin-polarised) on 4 vCPUs (AMD EPYC), summing to 4.9 min.", "r²SCAN single point, 13 runs (16 atoms, spin-polarised): from 8 s (338 k-points, light settings) to 34 s (578 k-points) on 16 vCPUs (AMD EPYC), summing to 3.9 min.", "r²SCAN relaxation, 7 runs (spin-polarised): from 12 s (8 atoms, 507 k-points, 6 steps) to 34 s (16 atoms, 338 k-points, 6 steps) on 16 vCPUs (AMD EPYC), summing to 2.4 min.", "r²SCAN single point with band energies (8 atoms, 1,156 k-points, bands at 174 k-points, spin-polarised): 23 s on 16 vCPUs (AMD EPYC).", "Together these used 2.1 vCPU-hours."]}}